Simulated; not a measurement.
{"formula": "CrRh3S4", "space_group": "P-43m", "property": "Bader charges", "method": {"name": "r²SCAN, with Bader's analysis of the density", "program": "our DFT code", "known_error": "In our tests on over 100 crystals, our DFT code's and VASP's mean charges of an element differed by 0.01 e in the median, and by about 0.3 e at most, in perchlorates, where our DFT code's match a calculation with all the electrons."}, "notes": ["A Bader charge is not an oxidation state: in a salt it's usually smaller, and in an alloy it also counts how the atoms share the space.", "Our own script averages the atoms' charges, and gives any maximum of the density on a bond between two like atoms of a non-metal or metalloid to those atoms.", "Electrons between the atoms, as in an electride, count as an atom's unless the density has a maximum there."], "values": {"mean_charges_e": {"Cr": 1.09, "Rh": 0.28, "S": -0.49}, "mean_basin_volumes_Å3": {"Cr": 9.2, "Rh": 19.2, "S": 23.4}}, "structure": {"cell": {"a": 5.436}, "sites": [["Cr", "1a", 0, 0, 0], ["Rh", "3d", 0.5, 0, 0], ["S", "4e", 0.231, 0.231, 0.231]], "relaxed_in": "r²SCAN", "starting_structure": "a calculated one from the Alexandria database"}, "ground_state": {"method": "r²SCAN", "program": "our DFT code", "energy_above_hull_meV_per_atom": 205, "magnetic_order": "none"}, "run_times": {"this_property": ["Our DFT code, r²SCAN single point with Bader charges (8 atoms, 9×9×9 k-mesh): 19 s on 4 vCPUs (AMD EPYC)."]}}